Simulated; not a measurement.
{"formula": "Pr2Zr2O5Se2", "space_group": "I4/mmm", "property": "effective masses", "method": {"name": "r²SCAN without spin–orbit coupling or phonons, as the bare bands' conductivity masses, averaged over each edge's carriers at 300 K", "program": "Our DFT code and BoltzTraP2 26.3.1", "known_error": "We have no test with 4f electrons in the core, and in our tests against HSE06 with spin–orbit coupling, r²SCAN's mean masses were 8% off for the electrons of 12 semiconductors and 13% off for the holes of nine, which were mostly too light."}, "notes": ["A carrier's mass is the harmonic mean over directions.", "The distance to the next band is the least at one k-point, among the states within 0.1 eV of the edge.", "Real 4f levels, which are left out, can lie within the gap, and then take the place of a band edge.", "Values are capped at 50 mₑ. A heavier mass is only rough, and the interpolation's noise can make it far too light.", "Coordinates of k are in the reciprocal axes of the conventional cell.", "The remaining notes are on the crystal's structure and ground state.", "Pr is calculated as trivalent, with its 4f electrons held in the core, so their moment and levels are left out. Its PAW file is pslibrary's, regenerated with an added f projector that was set by agreement with VASP.", "Pr's filled 4f level can really lie above the anions' bands, and narrow the gap greatly.", "The gap in r²SCAN is usually too narrow, unless a real 4f level lies inside it."], "caution": "Some of these results are doubtful; see the notes after them.", "structure": {"cell": {"a": 4.05, "c": 24.829}, "sites": [["Pr", "4e", 0, 0, 0.3347], ["Zr", "4e", 0, 0, 0.0786], ["O", "2a", 0, 0, 0], ["O", "8g", 0, 0.5, 0.1004], ["Se", "4e", 0, 0, 0.2051]], "relaxed_in": "r²SCAN", "starting_structure": "a calculated one from the Alexandria database"}, "values": {"electron_mass_mₑ": 0.77, "electron_masses_by_direction_mₑ": {"in the ab plane": 0.52, "along c": "over 50"}, "electron_density_of_states_mass_mₑ": 1.5, "effective_density_of_conduction_states_at_300_K_per_cm3": 4.6e+19, "conduction_bottom_at": "Γ", "distance_to_the_next_conduction_band_eV": 0.02, "hole_mass_mₑ": 0.63, "hole_masses_by_direction_mₑ": {"in the ab plane": 0.42, "along c": "over 50"}, "hole_density_of_states_mass_mₑ": 2.1, "effective_density_of_valence_states_at_300_K_per_cm3": 7.6e+19, "valence_top_at": "Γ", "distance_to_the_next_valence_band_eV": 0.0}, "ground_state": {"method": "r²SCAN", "program": "our DFT code", "energy_above_hull_meV_per_atom": 7, "magnetic_order_without_4f_moments": "none"}, "notes_on_the_results": {"notes": ["Electrons, whose edge lies at Γ: 0.52 mₑ in the ab plane and 180 along c, with a harmonic mean of 0.77. Their density-of-states mass, with all bands and valleys, is 1.50 mₑ. At the edge's own wavevector, the next band lies 0.04 eV higher. Among the states within 0.1 eV of the edge, that vertical distance falls to about 0.02 eV.", "Holes, whose edge lies at Γ: 0.42 mₑ in the ab plane and over 1300 along c, with a harmonic mean of 0.63. Their density-of-states mass, with all bands and valleys, is 2.10 mₑ. Two bands meet at the edge, to within 5 meV.", "HSE06 puts the conduction bottom at zone-boundary point k = (0, 0, 1), so the electrons' masses may differ from these.", "HSE06 puts the valence top at zone-boundary point k = (0, 0, 1), so the holes' masses may differ from these."]}, "run_times": {"this_property": ["Our DFT code, r²SCAN single point with band energies, 3 runs (11 atoms, 49 k-points): from 8 s (bands at 1 k-point) to 19 s (bands at 63 k-points) on 4 vCPUs (Intel Xeon), summing to 46 s.", "Our DFT code, r²SCAN single point with band energies, 4 runs (11 atoms, 49 k-points): from 11 s (bands at 124 k-points) to 38 s (bands at 320 k-points) on 16 vCPUs (Intel Xeon), summing to 81 s.", "BoltzTraP2, band interpolation and Boltzmann transport (11 atoms, 6 bands, 416 irreducible k-points): 8 s on 4 vCPUs (AMD EPYC).", "Together these used 25 vCPU-minutes."]}}